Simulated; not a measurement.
{"formula": "Zn5GaAl2", "space_group": "Pbam", "property": "optical response and colour of a metal", "method": {"name": "r²SCAN", "program": "dft", "known_error": "In our tests on 21 metals, its reflectance near 633 nm missed the measured one by 4 percentage points in the median, but by 19 to 28 in copper, TiN and AuAl₂, and in an earlier test by 38 in VN."}, "notes": ["The spectrum is that of independent particles, without local fields or spin–orbit coupling. The free electrons' damping isn't calculated, but taken as 0.1 eV. The transitions between bands are smeared by 0.1 eV, and their lifetimes, which would smooth peaks and dips, are left out.", "A reflectance is a flat surface's at normal incidence, and the colour is that of its mirror reflection in daylight. They and ε are means over polarisations. The film is free-standing and has that mean ε, and the sunlight is AM1.5G. The sphere is far smaller than the wavelength, and a value for a range is a mean over photon energy. The dip is the lowest clear local minimum from 390 to 750 nm, and its place is only rough.", "The lowest plasmon is taken as the first energy at which ε₁ rises through zero with an ε₂ under 2, or under 5 if that zero is sharp. The strongest peak of energy loss can lie far higher. Over 8 eV ε₁ often grazes zero, so the plasmon can be many eV wide, and another zero could have counted. Its energy hasn't been tested against measurement."], "values": {"unscreened_plasma_energy_of_free_electrons_eV": 10.98, "least_unscreened_plasma_energy_over_polarisations_eV": 10.46, "polarisation_of_plasmon_and_onset": "none, as they are those of the mean ε", "lowest_plasmon_eV": 13.69, "interband_onset_eV": null, "reflectance_percent": {"450 nm": 85, "550 nm": 78, "633 nm": 78, "650 nm": 80}, "permittivity_at_633_nm": {"ε1": -24, "ε2": 21}, "dip_in_reflectance": {"wavelength_nm": 580, "reflectance_percent": 77}, "interband_ε2": {"0.5 eV": 120, "0.75 eV": 34, "1 eV": 15, "1.25 eV": 8.2, "1.5 eV": 6.4, "2 eV": 21, "3 eV": 9.8, "5 eV": 1.4}, "plasmonic_quality_−ε1/ε2_at_633_nm": 1.1, "colour_CIELAB": {"L*": 91, "a*": 2, "b*": -5, "C*": 5}, "sunlight_absorbed_by_an_opaque_piece_percent": 11, "daylight_through_a_10_nm_film_percent": 12, "width_of_hyperbolic_range_eV": 0.0, "absorption_of_a_small_sphere_in_water_um2_per_um3": {"400 to 700 nm": 5.3, "700 to 1350 nm": 0.59}, "mean_interband_ε2_from_800_to_2500_nm": 26}, "structure": {"cell": {"a": 5.597, "b": 11.083, "c": 3.914}, "sites": [["Zn", "2a", 0, 0, 0], ["Zn", "4g", 0.0003, 0.2466, 0], ["Zn", "4h", 0.2464, 0.1268, 0.5], ["Ga", "2c", 0, 0.5, 0], ["Al", "4h", 0.2493, 0.8742, 0.5]], "relaxed_in": "r²SCAN", "starting_structure": "a calculated one from the Alexandria database"}, "ground_state": {"method": "r²SCAN", "program": "dft", "energy_above_hull_meV_per_atom": 52, "magnetic_order": "none"}, "notes_on_the_results": {"notes": ["The free electrons' plasma energy is 10.98 eV (11.0 along a, 10.5 along b and 11.5 along c). With the transitions between bands, the lowest plasmon lies at 13.69 eV, where the mean ε₁ rises through zero and ε₂, with the free electrons' part, is 0.50.", "Up to 8 eV, the mean ε₂ of the transitions between bands has a local peak of 24 at 2.3 eV. It is already over 1 at 0.3 eV, the lowest energy that is looked at, so no onset is given. A clear window, in which it stays under 1 just above the plasmon, is looked for only where the plasmon lies under 5 eV.", "At 633 nm, depending on the polarisation, it reflects 77% along a, 76% along b and 83% along c, a contrast of 7 points.", "The absorption of a small sphere of it in water has no strong, clear peak between 0.5 and 5 eV, but rises to 36 μm² per μm³ by 5 eV. The sphere's plasmon needs ε₁ near −3.5 and a small ε₂."]}, "run_times": {"this_property": ["r²SCAN single point with independent-particle optics (16 atoms, 252 k-points, 126-point k-mesh for the optics, 158 bands, k·p interpolation between the k-points): 3.5 min on 4 vCPUs (AMD EPYC)."]}}